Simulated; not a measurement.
{"formula": "Y2RhGa3", "space_group": "Cm", "property": "relaxed structure and formation energy", "method": {"name": "r²SCAN", "program": "dft", "known_error": "On alloys and other crystals with few anions or none in our tests, it missed measured formation enthalpies by 0.05 eV per atom and volumes by 1.5% on average. Its competing phases and elements may have used any of our builds. Put on one zero, their energies agreed within 0.13 meV per atom in nine of ten, but about one magnetic run in fifty ended in another state."}, "notes": ["A learned potential took the relaxation's first steps, and DFT finished it. No distortion of lower symmetry was looked for, except any that an order of spins or orbitals brings, so the crystal may be unstable against one.", "The hull is built from a list of measured and predicted phases of these elements, in the same method. Most of those were relaxed by a learned potential and then loosely by DFT, which in a few left the potential's cell as it was.", "In our tests the cohesive energies of 22 transition metals missed by 0.4 eV per atom on average, and a compound carries its elements' errors in proportion.", "The states at the Fermi level are averaged over about 0.1 eV.", "A label such as Y1 counts that element's sites, in the structure's order.", "The formation energy is relative to hcp Y (ferromagnetic in r²SCAN, unlike the real metal; the moments lower that metal by about 40 meV per Y atom), fcc Rh and α-Ga.", "Our list of phases has no other structure of this formula, so none was compared."], "structure": {"cell": {"a": 10.394, "b": 4.277, "c": 7.095, "beta": 131.55}, "sites": [["Y", "2a", 0, 0, 0], ["Y", "2a", 0.094, 0, 0.6014], ["Rh", "2a", 0.3865, 0, 0.6016], ["Ga", "2a", 0.3807, 0, 0.2087], ["Ga", "2a", 0.7029, 0, 0.0015], ["Ga", "2a", 0.7162, 0, 0.4158]], "relaxed_in": "r²SCAN", "before_relaxation": {"source": "a calculated one from the Alexandria database", "space_group": "Cm", "cell": {"a": 10.417, "b": 4.33, "c": 7.084, "beta": 131.29}, "sites": [["Y", "2a", 0, 0, 0], ["Y", "2a", 0.0944, 0, 0.602], ["Rh", "2a", 0.3859, 0, 0.602], ["Ga", "2a", 0.3813, 0, 0.2082], ["Ga", "2a", 0.7027, 0, 0.0005], ["Ga", "2a", 0.7159, 0, 0.4147]]}}, "values": {"formation_energy_eV_per_atom": -0.829, "energy_above_hull_meV_per_atom": 37, "cohesive_energy_eV_per_atom": 4.53, "band_gap_eV": 0.0, "states_at_fermi_level_per_eV_per_atom": 0.58, "unenhanced_sommerfeld_coefficient_mJ_per_K2_per_mol_of_atoms": 1.37, "density_g_per_cm3": 6.89, "volume_Å3_per_atom": 19.67, "magnetic_order": "none", "dimensions_of_bonding": 3, "is_polar": true, "nearest_neighbours_Å": {"Rh–Ga": 2.52, "Ga–Ga": 2.56, "Y–Ga": 3.0}, "neighbours": {"Y1": "9 Ga at 3.00 to 3.28 Å, 3 Rh (2 at 3.09 and 1 at 3.41 Å) and 2 Y at 3.55 and 3.69 Å", "Y2": "9 Ga at 3.01 to 3.42 Å, 3 Rh at 3.04 Å and 2 Y at 3.55 and 3.69 Å", "Rh": "4 Ga (2 at 2.52, 1 at 2.55 and 1 at 2.75 Å) and 6 Y (3 at 3.04, 2 at 3.09 and 1 at 3.41 Å)", "Ga1": "3 Ga (2 at 2.56 and 1 at 2.74 Å), 1 Rh at 2.75 Å and 6 Y at 3.01 to 3.28 Å", "Ga2": "1 Rh at 2.55 Å, 3 Ga (2 at 2.56 and 1 at 2.85 Å) and 6 Y at 3.00 to 3.42 Å", "Ga3": "2 Rh at 2.52 Å, 2 Ga at 2.74 and 2.85 Å and 6 Y at 3.09 to 3.21 Å"}, "lowest_mixture_of_other_formulas": [{"formula": "Y3RhGa5", "space_group": "P-62m", "share_of_atoms": 0.75, "formation_energy_eV_per_atom": -0.841, "structure_is_by_analogy": true}, {"formula": "YRhGa", "space_group": "Pnma", "share_of_atoms": 0.25, "formation_energy_eV_per_atom": -0.943, "structure_is_from": "the Materials Project"}], "energy_above_that_mixture_meV_per_atom": 37}, "notes_on_the_results": {"notes": ["The relaxed crystal is itself among the listed phases, one from Alexandria.", "No lower state came from starting with parallel or opposed spins."]}, "run_times": {"relaxation_and_ground_state": ["The learned potential PET-MAD, first guess at the structure, which DFT may not use (6 atoms): 13 s on 4 vCPUs (Intel Xeon).", "r²SCAN single point, 8 runs (6 atoms): from 9 s (288 k-points, light settings) to 28 s (768 k-points) on 4 vCPUs (AMD EPYC), summing to 2.4 min.", "r²SCAN single point, 4 runs (12 atoms, spin-polarised, light settings): from 8 s to 22 s (both of those: 144 k-points) on 16 vCPUs (AMD EPYC), summing to 63 s.", "r²SCAN relaxation, 2 runs (6 atoms): 14 s (360 k-points, 6 steps) and 18 s (768 k-points, 4 steps) on 16 vCPUs (AMD EPYC).", "r²SCAN single point with band energies (6 atoms, 384 k-points, bands at 505 k-points): 14 s on 16 vCPUs (AMD EPYC).", "Together these used 39 vCPU-minutes."]}}